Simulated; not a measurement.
{"title": "A matched pair for the selective deposition of Mo: Mo(MeCp)(CO)₂(NO), with no inhibitor, on Mo(110) and on hydroxylated Si₃N₄", "precursor": "Mo(MeCp)(CO)₂(NO) [dicarbonyl(methylcyclopentadienyl)(nitrosyl)molybdenum]", "co-reactant": "H₂ [hydrogen]", "series": ["Selective deposition: each precursor, with no inhibitor, on two surfaces. The first is bare Mo(110), and the second is β-Si₃N₄(0001) with 6.0 OH and 6.0 NH per nm²", "Selective deposition: Mo(MeCp)(CO)₂(NO) [dicarbonyl(methylcyclopentadienyl)(nitrosyl)molybdenum], with no inhibitor, on two surfaces. The first is bare Mo(110), and the second is each member in turn"], "method": "Plane-wave PAW DFT, on periodic slabs. Learned potentials quenched any glass and proposed the poses and paths, and r²SCAN+rVV10 refined the lowest, so it gives the structures, bond lengths and charges. The other functionals' energies are single points on those structures, with hybrids only where the slab has a gap. A lower pose or path may exist, and only a few sorts of first reaction were searched.", "known_errors": "Such calculations failed our test of whether they predict a measured selectivity. A kinetic rule, which we fixed beforehand, turned their energies into a call of growth on one surface, on the other, or with no selectivity. It was right for 22 of 50 published cases (44%), where always saying “no selectivity” is right for 25. Of the 25 selective cases it got 6 and had 3 backwards, and it called 9 of the other 25 selective. Where all the functionals agreed it was right for 19 of 38. On 24 further cases it got 11, as does that same guess. This tests the slabs, the energies and that rule together, and says nothing of any one energy's accuracy. The simpler comparisons of rates that are given here weren't tested themselves, and neither they nor the methods' agreement should be read as a forecast of whether or where a film grows. Each surface is one small, ideal patch, which is taken to stay as it is. A rate is that of the most reactive site that was found, however scarce, so a face with few such sites can seem as reactive as one with many. Steps, grain boundaries, dirt, later reactions, the precursor's decomposition in the gas and the growth of nuclei are left out, so a ratio of first steps' rates isn't a film's selectivity. This method's transition states missed our check against measurements: r²SCAN+rVV10 put 18 of 19, mostly of small molecules on silicon and metals, lower against the gas than experiments do, and was off by 0.38 eV on average (76% of their mean size, or 3.7 decades in a rate at 250 °C), and rev-vdW-DF2 by 0.30 eV (59%). A second check judged r²SCAN+rVV10's mean errors by pass marks that we fixed beforehand. Its measurements are mostly of small molecules, and its desorptions mostly of weakly bound ones, near 200 K. The 55 free-energy barriers to desorption from metals were 22% off, mostly too high, which passes, but is no better than guessing one value for all (rev-vdW-DF2 was 30% off, mostly too low, and misses). Without Au and Ag r²SCAN+rVV10's error is 32%, which would miss. The 31 on bare oxides and graphite were 18% off, which passes (rev-vdW-DF2 was 29% off, and misses). The 20 prefactors of desorption were 1.5 decades off, mostly too high, which only just passes, but is no better than guessing one value for all. The 16 free-energy barriers to a first reaction on metals were 26% off, mostly too low, which misses (rev-vdW-DF2 was 26% off, mostly too low, and misses). The 14 free-energy barriers to a layer's decomposition on metals were 51% off, mostly too high, which misses, and is no better than guessing one value for all (rev-vdW-DF2 was 50% off, and misses). The worst was four times too high, in a perfect layer that left its fragments no free site, and 3 more layers gave no value. The 10 chances that a precursor reacts at a collision were 4.2 decades off, too high in 8, which misses, and is no better than guessing one value for all (rev-vdW-DF2 was 4.0 decades off, too high in 8, and misses). About half of those references are our estimates from the dose that saturates a face, whereas the calculation is for its best site. The 12 chances that H₂ or CH₄ reacts at a collision with a metal were 1.6 decades off, too high in 12, which passes (rev-vdW-DF2 was 1.0 decades off, too high in 10, and passes). The 43 full layers' densities were 27% off, which misses. On metals the outcome was right for 42 of 43 molecules that react on heating, and 18 of 27 that leave whole, which misses. Another 5 of its slowest cases hadn't ended. No rate was checked for a precursor of Mo, Ru or Hf, on a native oxide, or for any precursor on a layer. The hydroxylated Si₃N₄ slab isn't in its lowest form. The values here count from the slab as it was prepared, unless they say otherwise.", "definitions": "Energies are electronic ones, in eV, with no zero-point term. A binding energy, a top and a reaction energy count from the surface and the molecule apart, and are negative where they lie lower. A reaction's top is its highest saddle, or what stands in for one, and its products may lie higher still. Its barrier is that top above the whole molecule's bound state, as it's given. No barrier was searched between that state and the gas or a path's start, so the desorption barrier is taken as the binding's size. A reaction's values are those of the site where its path was followed, and its product may lie lower at another. A table of the fastest reaction's rates takes each method's own fastest at each temperature. A star marks what is bound to the surface, and ·H a molecule or ligand that has taken up a hydrogen.", "rates": {"about": "Rates are by transition-state theory, from each named method's energies on r²SCAN+rVV10's structures, with a value for each temperature. The spread is the range of the methods' logarithms. rev-vdW-DF2 and optB88-vdW are close kin, so their agreement shows little. Gases are ideal, with their translation, rigid rotation, symmetry number and spin. Calculated vibrations are r²SCAN+rVV10's harmonic ones, of the whole molecule and of the surface's light atoms that it engages. A small imaginary one counts as real, and any under 50 cm⁻¹ is raised to that. Estimated vibrations come from a rule of ours, which turns a gas's rigid motions into soft vibrations and is fitted to calculated ones, so their prefactors are only typical ones. On 919 calculated states, most of them outside that fit, it misses the free energy's thermal part by 12% on average (about 13-fold in a rate at 280 °C), and by far more with bulky ligands, so it's shifted to match a like calculated state where there is one. Where H₂ meets a precursor's fragment, the estimate for a top or an added product is instead the median of the like calculated ones, which misses those by 7% on average. Every site is taken to cover 0.2 nm², to match the calculated one, to ignore its neighbours and to trap each molecule that strikes it while it's empty. Desorption follows from that by detailed balance. “At once” marks a constant over kT/h, about 10¹³ s⁻¹, where this theory fails and no spread is given. A reaction's rate is how fast an unreacted site is converted for good, if that were its only reaction. A product can fall back until its by-product leaves, or until a further step uses it up, which is assumed to take a second. Only the time that a site spends unreacted is counted, so a rate can exceed that step's. An H atom that splits off an arriving molecule on a metal is assumed not to return. The rate includes the wait for a molecule, so it can't exceed the collisions, and methods that all reach that limit may still differ on the barrier. Tunnelling, other conformers and a weakly bound molecule's free gliding are left out, so the spread isn't the whole error. These are single steps on an ideal face, and not rates of growth.", "celsius": [150, 250, 350], "pressures_Pa": {"precursor": 10, "co-reactant": 100}}, "surfaces": {"Mo(110)": {"is": "bare Mo(110)", "work_function_eV": {"r²SCAN+rVV10": 4.74}}, "hydroxylated Si₃N₄": {"is": "β-Si₃N₄(0001) with 6.0 OH and 6.0 NH per nm²", "note": "The crystal's own narrow channels run straight through the slab, to its held back. Its lowest empty level lies at its back.", "slab's_band_edges_from_the_vacuum_eV": {"r²SCAN+rVV10": {"highest_filled": -6.61, "lowest_empty": -1.92}, "HSE06-D3(BJ)": {"highest_filled": -7.25, "lowest_empty": -2.17}}}}, "precursor_on_the_clean_surfaces": {"Mo(110)": {"cell": "1.12 nm², 64 atoms before the gas, 3×3 k-points and 540 eV", "doubts": ["Some of these results are doubtful; see the notes after them."], "whole_molecule": {"held_by": "3 bonds between its N and the face's Mo, 3 bonds between its Mo and the face's Mo, 6 bonds between its C and the face's Mo and 5 bonds between its O and the face's Mo", "shortest_distances_Å": {"its N to the face's Mo": 2.09, "its Mo to the face's Mo": 2.8, "its C to the face's Mo": 2.18}, "its_most_stretched_bond": "N–O, by 24%", "bader_charge_of_the_bound_molecule_e": -2.99, "binding_energy_eV": {"r²SCAN+rVV10": -6.82, "rev-vdW-DF2": -6.15, "optB88-vdW": -5.97, "spread": "0.85 eV (12%)"}, "vibrations": "calculated", "desorption": {"log10_prefactor_per_second_at_250_C": 21.5, "log10_rate_constant_per_second": {"r²SCAN+rVV10": [-60.1, -44.5, -33.9], "rev-vdW-DF2": [-52.1, -38.0, -28.5], "optB88-vdW": [-50.0, -36.3, -27.0], "spread": [10.1, 8.2, 6.9]}}}, "fastest_reaction_by_r²SCAN+rVV10_at_250_C": {"equation": "Mo(MeCp)(CO)₂(NO) → O* + C₈H₇MoNO₂*", "doubts": ["Some of these results are doubtful; see the notes after them."], "sort": "scission of its N–O bond", "lengths_at_its_top_Å": {"N–O, parting": 1.6}, "bader_charge_of_the_gas's_atoms_at_its_end_e": -3.93, "barrier_eV": {"r²SCAN+rVV10": 0.05, "rev-vdW-DF2": 0.0, "optB88-vdW": -0.01, "spread": "0.06 eV"}, "reaction_energy_eV": {"r²SCAN+rVV10": -10.72, "rev-vdW-DF2": -9.84, "optB88-vdW": -9.71, "spread": "1.01 eV (9%)"}, "vibrations": "calculated", "log10_prefactor_per_second_at_250_C": 13.2, "notes_on_the_results": {"doubts": ["Its reaction energy is that of a lower form of the product, to which no way was calculated."]}}, "log10_rate_of_the_fastest_reaction_per_site_per_second": {"r²SCAN+rVV10": [4.2, 4.2, 4.1], "rev-vdW-DF2": [4.2, 4.2, 4.1], "optB88-vdW": [4.2, 4.2, 4.1], "spread": [0.0, 0.0, 0.0]}, "other_reactions": [{"equation": "Mo(MeCp)(CO)₂(NO) → Mo(MeCp)(CO)₂* + NO*", "doubts": ["Some of these results are doubtful; see the notes after them."], "r²SCAN+rVV10": {"reaction_energy_eV": -6.86}, "notes_on_the_results": {"doubts": ["Its reaction energy is that of a lower form of the product, to which no way was calculated."]}}], "notes_on_the_results": {"doubts": ["The bound molecule has a bond far longer than in the gas (N–O, by 24%), so it's only loosely called whole."]}}, "hydroxylated Si₃N₄": {"cell": "1.50 nm², 150 atoms before the gas, 1×1 k-points and 540 eV", "doubts": ["Some of these results are doubtful; see the notes after them."], "whole_molecule": {"held_by": "1 hydrogen bond between its O and the face's H", "shortest_distances_Å": {"its O to the face's H": 2.12}, "bader_charge_of_the_bound_molecule_e": 0.01, "binding_energy_eV": {"r²SCAN+rVV10": -0.82, "rev-vdW-DF2": -0.65, "optB88-vdW": -0.9, "HSE06-D3(BJ)": -0.82, "ωB97M-V": -0.88, "spread": "0.25 eV (30%)"}, "vibrations": "calculated", "desorption": {"log10_prefactor_per_second_at_250_C": 17.8, "log10_rate_constant_per_second": {"r²SCAN+rVV10": [9.3, 11.0, 12.1], "rev-vdW-DF2": [11.4, 12.7, "at once"], "optB88-vdW": [8.4, 10.3, 11.5], "HSE06-D3(BJ)": [9.4, 11.0, 12.1], "ωB97M-V": [8.6, 10.4, 11.6], "spread": [3.0, 2.4, null]}}}, "fastest_reaction_by_r²SCAN+rVV10_at_250_C": {"equation": "O–H* + Mo(MeCp)(CO)₂(NO) → O–Mo(CO)₂(NO)* + MeCpH", "doubts": ["Some of these results are doubtful; see the notes after them."], "sort": "exchange of its MeCp with the face's O–H", "lengths_at_its_top_Å": {"O–H, parting": 1.25, "H–C, forming": 1.36, "Mo–O, forming": 2.25}, "barrier_eV": {"r²SCAN+rVV10": 1.58, "rev-vdW-DF2": 1.57, "optB88-vdW": 1.52, "HSE06-D3(BJ)": 1.6, "ωB97M-V": 1.85, "spread": "0.33 eV (21%)"}, "reaction_energy_with_the_by_product_in_the_gas_eV": {"r²SCAN+rVV10": 0.92, "rev-vdW-DF2": 1.0, "optB88-vdW": 0.79, "HSE06-D3(BJ)": 0.78, "ωB97M-V": 1.01, "spread": "0.23 eV (25%)"}, "vibrations": "calculated", "log10_prefactor_per_second_at_250_C": 12.1, "notes_on_the_results": {"doubts": ["Its saddle is DFT's version of a proposed path's top, and wasn't joined to the reactants and the product, so a higher one may lie on the way."]}}, "log10_rate_of_the_fastest_reaction_per_site_per_second": {"r²SCAN+rVV10": [-10.2, -8.6, -7.5], "rev-vdW-DF2": [-12.2, -10.3, -8.9], "optB88-vdW": [-8.7, -7.4, -6.5], "HSE06-D3(BJ)": [-10.5, -8.8, -7.6], "ωB97M-V": [-7.3, -6.2, -5.4], "spread": [4.9, 4.1, 3.5]}, "other_reactions": [{"equation": "Mo(MeCp)(CO)₂(NO) → Mo(MeCp)(CO)(NO)* + CO", "doubts": ["Some of these results are doubtful; see the notes after them."], "r²SCAN+rVV10": {"reaction_energy_with_the_by_product_in_the_gas_eV": 0.67}, "notes_on_the_results": {"doubts": ["Another proposed path, which might be lower, came to nothing in DFT."]}}], "notes_on_the_results": {"doubts": ["D3's coefficients for Mo switch near these structures, by a step of about 0.09 eV for each such atom, so HSE06-D3(BJ)'s values are less sure."]}}}, "co_reactant_on_the_clean_surface": {"Mo(110)": {"cell": "1.12 nm², 64 atoms before the gas, 3×3 k-points and 510 eV", "whole_molecule": {"held_by": "2 bonds between its H and the face's Mo", "shortest_distances_Å": {"its H to the face's Mo": 1.88}, "its_most_stretched_bond": "H–H, by 17%", "bader_charge_of_the_bound_molecule_e": -0.17, "binding_energy_eV": {"r²SCAN+rVV10": -0.5, "rev-vdW-DF2": -0.4, "optB88-vdW": -0.35, "spread": "0.15 eV (30%)"}, "vibrations": "calculated", "desorption": {"log10_prefactor_per_second_at_250_C": 14.5, "log10_rate_constant_per_second": {"r²SCAN+rVV10": [9.2, 10.2, 10.9], "rev-vdW-DF2": [10.3, 11.1, 11.7], "optB88-vdW": [10.9, 11.6, 12.1], "spread": [1.7, 1.4, 1.2]}}}, "fastest_reaction_by_r²SCAN+rVV10_at_250_C": {"equation": "H₂ → H* + H*", "sort": "scission of its H–H bond", "lengths_at_its_top_Å": {"H–H, parting": 1.06}, "bader_charge_of_the_gas's_atoms_at_its_end_e": -0.98, "barrier_eV": {"r²SCAN+rVV10": 0.05, "rev-vdW-DF2": 0.07, "optB88-vdW": 0.08, "spread": "0.03 eV"}, "top_eV": {"r²SCAN+rVV10": -0.45, "rev-vdW-DF2": -0.34, "optB88-vdW": -0.27, "spread": "0.18 eV (40%)"}, "reaction_energy_eV": {"r²SCAN+rVV10": -1.62, "rev-vdW-DF2": -1.41, "optB88-vdW": -1.33, "spread": "0.29 eV (18%)"}, "vibrations": "calculated"}, "log10_rate_of_the_fastest_reaction_per_site_per_second": {"r²SCAN+rVV10": [6.3, 6.2, 6.2], "rev-vdW-DF2": [6.3, 6.2, 6.1], "optB88-vdW": [6.2, 6.2, 6.1], "spread": [0.1, 0.0, 0.1]}}}, "co_reactant_on_what_the_precursor_leaves_at_250_C": {"hydroxylated Si₃N₄": {"the_fragment": "It's the product of O–H* + Mo(MeCp)(CO)₂(NO) → O–Mo(CO)₂(NO)* + MeCpH. The fragment is taken as given. By r²SCAN+rVV10 at 250 °C and 10 Pa it forms at 10^-8.6 s⁻¹ for each site. That first reaction has doubts of its own. An atom that is called the face's may be the fragment's.", "cell": "1.50 nm², 156 atoms before the gas, 1×1 k-points and 540 eV", "doubts": ["Some of these results are doubtful; see the notes after them."], "whole_molecule": {"held_by": "no bond or hydrogen bond, going by distances", "shortest_distances_Å": {"its H to the face's Mo": 2.03}, "its_most_stretched_bond": "H–H, by 5%", "bader_charge_of_the_bound_molecule_e": 0.0, "binding_energy_eV": {"r²SCAN+rVV10": -0.26, "rev-vdW-DF2": -0.18, "optB88-vdW": -0.2, "HSE06-D3(BJ)": -0.26, "ωB97M-V": -0.33, "spread": "0.15 eV (58%)"}, "vibrations": "calculated", "desorption": {"log10_rate_constant_per_second": {"r²SCAN+rVV10": ["at once", "at once", "at once"], "rev-vdW-DF2": ["at once", "at once", "at once"], "optB88-vdW": ["at once", "at once", "at once"], "HSE06-D3(BJ)": ["at once", "at once", "at once"], "ωB97M-V": [12.7, "at once", "at once"]}}}, "fastest_reaction_by_r²SCAN+rVV10_at_250_C": {"equation": "Mo(CO)₂(NO)* + H₂ → Mo(CO)(NO)(H₂)* + CO", "doubts": ["Some of these results are doubtful; see the notes after them."], "sort": "displacement of the fragment's CO", "lengths_at_its_top_Å": {"Mo–C, parting": 3.96, "Mo–H, forming": 1.79}, "barrier_eV": {"r²SCAN+rVV10": 1.36, "rev-vdW-DF2": 1.34, "optB88-vdW": 1.33, "HSE06-D3(BJ)": 1.21, "ωB97M-V": 1.02, "spread": "0.34 eV (25%)"}, "top_eV": {"r²SCAN+rVV10": 1.1, "rev-vdW-DF2": 1.16, "optB88-vdW": 1.13, "HSE06-D3(BJ)": 0.94, "ωB97M-V": 0.69, "spread": "0.47 eV (43%)"}, "reaction_energy_with_the_by_product_in_the_gas_eV": {"r²SCAN+rVV10": 1.27, "rev-vdW-DF2": 1.3, "optB88-vdW": 1.33, "HSE06-D3(BJ)": 1.13, "ωB97M-V": 0.87, "spread": "0.46 eV (36%)"}, "desorption_barrier_of_the_by_product_eV": {"r²SCAN+rVV10": 0.18, "rev-vdW-DF2": 0.16, "optB88-vdW": 0.21, "HSE06-D3(BJ)": 0.2, "ωB97M-V": 0.19, "spread": "0.05 eV (28%)"}, "vibrations": "calculated", "log10_prefactor_per_second_at_250_C": 14.2, "notes_on_the_results": {"doubts": ["A stretch of its way has no located saddle, and a higher one may lie there.", "Its saddle is very loose, or another motion's."]}}, "log10_rate_of_the_fastest_reaction_per_site_per_second": {"r²SCAN+rVV10": [-9.1, -6.4, -4.6], "rev-vdW-DF2": [-9.8, -7.0, -5.1], "optB88-vdW": [-9.5, -6.7, -4.8], "HSE06-D3(BJ)": [-7.3, -4.9, -3.3], "ωB97M-V": [-4.2, -2.4, -1.2], "spread": [5.6, 4.6, 3.9]}, "other_reactions": [{"equation": "Mo(CO)₂(NO)* + H₂ → MoH(CO)₂(NO)* + H*, with that H on an atom that held the fragment", "doubts": ["Some of these results are doubtful; see the notes after them."], "r²SCAN+rVV10": {"top_eV": 0.97, "reaction_energy_eV": 0.57}, "notes_on_the_results": {"doubts": ["At 250 °C its product mostly falls back.", "Its reaction energy is that of a lower form of the product, to which no way was calculated."]}}], "notes_on_the_results": {"doubts": ["D3's coefficients for Mo switch near these structures, by a step of about 0.11 eV for each such atom, so HSE06-D3(BJ)'s values are less sure."]}}}, "comparison": {"about": "These are calculated steps on ideal slabs, and no forecast of whether or where a film grows, even where the methods agree. A rule that we built on such steps called 22 of 50 published cases of selective deposition rightly (44%), where always saying “no selectivity” gets 25. What follows comes from the same states as the rates above. The precursor's uptake is how often an empty site gains it for at least a second. Where the bound molecule stays that long, every collision is assumed to count, less any that a calculated saddle before that state turns back. Otherwise it's the collisions times the chance of its likeliest reaction that leaves its central atom there. It has a range where a product can fall back or carry that atom off, or where the whole molecule, if it ignored its neighbours, would fill most sites but leaves within a second, as the further step that uses that state up takes a second or no time. Where r²SCAN+rVV10 has a by-product leave within that second, its calculated exit is the further step, and gives no range.", "log10_of_the_precursor's_uptake_on_Mo(110)_over_that_on_hydroxylated Si₃N₄": {"r²SCAN+rVV10": [14.4, 12.8, 11.7], "rev-vdW-DF2": [16.4, 14.4, 13.0], "optB88-vdW": [12.9, 11.5, 10.6], "spread": [3.5, 2.9, 2.4]}, "at_250_C": "By r²SCAN+rVV10, on Mo(110) the precursor binds by 6.8 eV and stays, and is assumed to be taken up at every collision, which is an upper limit, as any barrier on its way in is left out. On Mo(110) its bound state already has a bond far longer than in the gas, and so is partly reacted. On hydroxylated Si₃N₄ the precursor is taken up by reacting (O–H* + Mo(MeCp)(CO)₂(NO) → O–Mo(CO)₂(NO)* + MeCpH), at about 10^-9 s⁻¹. On hydroxylated Si₃N₄ part of that reaction's way has no calculated top, so the rate may be too high. Its calculated uptake is at least tenfold faster on Mo(110) by all 3 methods."}, "run_times": {"about": "Measured hours of all the calculations that this pair draws on, most of which other records share. A card is a GPU.", "programs": ["dft", "dft", "PET-MAD-S 1.6.0", "dft-python", "simple-dftd3 1.7"], "r²SCAN+rVV10": {"core_hours": 873.14}, "rev-vdW-DF2": {"core_hours": 41.74}, "optB88-vdW": {"core_hours": 65.86}, "HSE06-D3(BJ)": {"core_hours": 49.14, "card_hours": 0.01}, "ωB97M-V": {"core_hours": 247.52, "card_hours": 0.01}, "searches, and other runs": {"core_hours": 393.99, "card_hours": 0.19}}}